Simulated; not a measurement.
{"formula": "KCu2VS4", "space_group": "Ama2", "property": "electric field gradients and quadrupole couplings", "method": {"name": "r²SCAN", "program": "dft", "known_error": "In our tests on 74 crystals, 83 quadrupole couplings of various elements lay typically 10% from the measured ones, and within 25% four times in five, though small ones can be far off."}, "notes": ["The gradients are for atoms at rest. Vzz is the tensor's principal value of largest size. A coupling is the size of eQVzz/h, for the isotope's tabulated quadrupole moment Q (Stone, IAEA, INDC(NDS)-0833, 2021). A site's number counts its element's sites in the structure's order.", "The remaining notes are on the crystal's structure and ground state.", "r²SCAN puts Cu's and Ag's filled d levels too high, so such a compound's gap is typically 0.6 to 1.1 eV too narrow, and can close."], "caution": "Some of these results are doubtful; see the notes after them.", "structure": {"cell": {"a": 7.345, "b": 17.975, "c": 5.368}, "sites": [["K", "4b", 0.25, 0.1822, 0], ["Cu", "4a", 0, 0, 0.2585], ["Cu", "4b", 0.25, 0.393, 0.2407], ["V", "4b", 0.25, 0.3906, 0.741], ["S", "4b", 0.25, 0.2938, 0.5049], ["S", "4b", 0.25, 0.4923, 0.5063], ["S", "8c", 0.0072, 0.3915, 0.976]], "relaxed_in": "r²SCAN", "starting_structure": "a calculated one from the Materials Project"}, "values": {"sites": {"K": {"Vzz_1e21_V_per_m2": -0.72, "asymmetry": 0.05, "isotope": "39K", "quadrupole_coupling_size_MHz": 1.05, "highest_NQR_line_MHz": 0.523}, "Cu1": {"Vzz_1e21_V_per_m2": -1.67, "asymmetry": 0.84, "Vzz_axis": "at 43° to its shortest bond (to S)", "isotope": "63Cu", "quadrupole_coupling_size_MHz": 8.89, "highest_NQR_line_MHz": 4.94}, "Cu2": {"Vzz_1e21_V_per_m2": -1.88, "asymmetry": 0.23, "Vzz_axis": "at 37° to its shortest bond (to S)", "isotope": "63Cu", "quadrupole_coupling_size_MHz": 9.98, "highest_NQR_line_MHz": 5.03}, "V": {"Vzz_1e21_V_per_m2": -0.55, "asymmetry": 0.5, "isotope": "51V", "quadrupole_coupling_size_MHz": 0.69, "highest_NQR_line_MHz": 0.144}, "S1": {"Vzz_1e21_V_per_m2": 3.95, "asymmetry": 0.46, "isotope": "33S", "quadrupole_coupling_size_MHz": 6.63, "highest_NQR_line_MHz": 3.43}, "S2": {"Vzz_1e21_V_per_m2": 1.04, "asymmetry": 0.88, "isotope": "33S", "quadrupole_coupling_size_MHz": 1.75, "highest_NQR_line_MHz": 0.984}, "S3": {"Vzz_1e21_V_per_m2": 3.74, "asymmetry": 0.45, "isotope": "33S", "quadrupole_coupling_size_MHz": 6.28, "highest_NQR_line_MHz": 3.24}}}, "ground_state": {"method": "r²SCAN", "program": "dft", "energy_above_hull_meV_per_atom": 0, "magnetic_order": "none"}, "notes_on_the_results": {"notes": ["By Löwdin's projections, Cu1's d orbitals hold 9.69 electrons, and dxy + dx²−y² − (dxz + dyz)/2 − dz² is +0.02, with z along the axis of Vzz; Cu2's d orbitals hold 9.69 electrons, and dxy + dx²−y² − (dxz + dyz)/2 − dz² is +0.02, with z along the axis of Vzz. These counts move charge from anions to cations, so they compare only between sites with like neighbours, and to about 0.03 electron. A positive imbalance makes Vzz more positive, but uneven p orbitals, which aren't counted, often outweigh it.", "Where the asymmetry is near 1, Vzz's sign and axis say little."]}, "run_times": {"this_property": ["r²SCAN single point with electric field gradients (16 atoms, 135 k-points): 46 s on 4 vCPUs (AMD EPYC).", "r²SCAN single point (16 atoms, 135 k-points): 57 s on 4 vCPUs (AMD EPYC).", "Together these used 6.9 vCPU-minutes."]}}